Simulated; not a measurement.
{"formula": "LiBaF3", "space_group": "Pm-3m", "property": "the electronic and static permittivities, Born charges and optical vibrations at Γ", "method": {"name": "the dielectric response, starting from the crystal as relaxed in HSE06+D3", "program": "our DFT code", "run_in": "HSE06+D3", "as_run": ["Our DFT code calculated the response to a field and the vibrations at Γ by perturbation theory in HSE06+D3, for the relaxed crystal."], "by_quantity": ["birefringence: HSE06+D3, of the electrons alone, at long wavelengths; in size", "refractive index: HSE06+D3, of the electrons alone, at long wavelengths"], "in_general": "Perturbation theory gives the electronic permittivity and, except in most magnets, the Born charges. Where it can't take the ground state's functional, another stands in. Harmonic vibrations give the ions' part. Against measurements, r²SCAN's electronic permittivity was typically 5% off (HSE06's 2%), at worst 31% high or 66% low, and the top frequency 3%. Across 120 crystals, r²SCAN's static permittivity was typically 4% off below 20, and 21% above. Our DFT code gives the electrons' response and force constants. A repeat uses VASP. Our own scripts take slopes where runs give only forces or Berry phases, impose symmetry and sum rules, find the modes, and apply Gonze and Lee's formulas."}, "notes": ["Our DFT code calculated the response to a field and the vibrations at Γ by perturbation theory in HSE06+D3, for the relaxed crystal."], "values": {"electronic_permittivity": 2.47, "static_permittivity": 12.9, "refractive_index": 1.571, "birefringence": 0, "lowest_optical_vibration_at_Γ_in_cm⁻¹": 141, "highest_vibration_at_Γ_without_the_longitudinal_shift_in_cm⁻¹": 386, "highest_vibration_at_Γ_with_the_longitudinal_shift_in_cm⁻¹": 512}, "structure": {"cell": {"a": 3.944}, "sites": [["Li", "1a", 0, 0, 0], ["Ba", "1b", 0.5, 0.5, 0.5], ["F", "3d", 0.5, 0, 0]], "relaxed_in": "HSE06+D3", "starting_structure": "a calculated one from the Materials Project"}, "notes_on_the_results": {"notes": ["Electronic permittivity ε∞, with the ions held: 2.47. Well below the gap and above the vibrations, the mean gives a refractive index of 1.571.", "Born charges in e, as means over directions: Li +1.06, Ba +2.74, F −1.27 (principal values −1.38, −1.38 and −1.03).", "Static permittivity, with the ions free and the cell held: 12.9. Of the 10.4 that the ions add to the mean, 9.09 comes from the vibration at 141 cm⁻¹ (kinetic energy 66% F and 31% Ba) and 1.24 from that at 386 cm⁻¹ (92% Li). The polar vibrations' mean frequency, weighted by what each adds and taken over inverse squares, is 150 cm⁻¹.", "Optical vibrations at Γ, without the longitudinal shift, in cm⁻¹: 141* (×3), 199 (×3), 335* (×3), 386* (×3). Those marked * are infrared-active. The lowest one's kinetic energy is 66% F and 31% Ba, and the highest one's 92% Li. With the field that a long polar wave brings, the highest frequency in any direction is 512 cm⁻¹, and that vibration's kinetic energy is 66% Li and 31% F."]}, "run_times": {"this_calculation": ["Our DFT code, HSE06+D3 DFPT Γ-point phonons with their ground state (5 atoms, 128 k-points): 43 s on 16 vCPUs (Intel Xeon).", "Our DFT code, HSE06 single point (5 atoms, 54 k-points): 4 s on 16 vCPUs (AMD EPYC).", "Our DFT code, HSE06 DFPT permittivity and Born charges with their ground state (5 atoms, 54 k-points, 96-point k-mesh for the field's response in a reduced basis, 3×3×3 k-mesh for the exact exchange in that response): 42 s on 16 vCPUs (AMD EPYC).", "Together these used 24 vCPU-minutes."]}}